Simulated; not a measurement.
{"formula": "Bi4SiTe7", "space_group": "P-3m1", "property": "Bader charges", "method": {"name": "r²SCAN+rVV10, with Bader's analysis of the density", "program": "our DFT code", "known_error": "In our tests on over 100 crystals, our DFT code's and VASP's mean charges of an element differed by 0.01 e in the median, and by about 0.3 e at most, in perchlorates, where our DFT code's match a calculation with all the electrons."}, "notes": ["Sites are numbered by element in the order of the structure's list, and are given only where an element's atoms differ by 0.05 e or more.", "A Bader charge is not an oxidation state: in a salt it's usually smaller, and in an alloy it also counts how the atoms share the space.", "Our own script averages the atoms' charges, and gives any maximum of the density on a bond between two like atoms of a non-metal or metalloid to those atoms.", "The values leave out spin–orbit coupling.", "The remaining notes are on the crystal's structure and ground state.", "Without spin–orbit coupling, the gap in r²SCAN+rVV10 of a compound of Pb, Bi or Po can be far wider than the real one, as it is in PbTe and Bi₂Te₃.", "With spin–orbit coupling a gap in r²SCAN+rVV10 is usually too narrow, so it needn't be nearer the real one than the gap without."], "structure": {"cell": {"a": 4.336, "c": 24.426}, "sites": [["Bi", "2d", "1/3", "2/3", 0.1502], ["Bi", "2d", "1/3", "2/3", 0.4154], ["Si", "1a", 0, 0, 0], ["Te", "1b", 0, 0, 0.5], ["Te", "2c", 0, 0, 0.2217], ["Te", "2d", "1/3", "2/3", 0.6559], ["Te", "2d", "1/3", "2/3", 0.936]], "relaxed_in": "r²SCAN+rVV10", "starting_structure": "a calculated one from the Alexandria database"}, "values": {"mean_charges_e": {"Bi": 0.75, "Si": 0.47, "Te": -0.5}, "charges_of_unlike_sites_e": {"Te1": -0.67, "Te2": -0.42, "Te3": -0.43, "Te4": -0.54}, "mean_basin_volumes_Å3": {"Bi": 27.1, "Si": 19.4, "Te": 38.5}}, "ground_state": {"method": "r²SCAN+rVV10", "program": "our DFT code", "energy_above_hull_meV_per_atom": 76, "magnetic_order": "none"}, "run_times": {"this_property": ["Our DFT code, r²SCAN+rVV10 single point with Bader charges (12 atoms, 144 k-points): 34 s on 4 vCPUs (AMD EPYC)."]}}